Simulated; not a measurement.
{"formula": "CuMg7O8", "space_group": "P4/mmm", "property": "surface energy and work function", "of": {"face": "(1 0 1)", "terminations": ["CuMgO2, with Mg2O2 at 0.94 Å beneath it as cut", "Mg2O2, with Mg2O2 at 0.94 Å and Mg2O2 at 1.88 Å beneath it as cut"]}, "method": {"name": "r²SCAN on a slab", "program": "dft", "known_error": "In our r²SCAN tests on four faces of Fe and Ni, work functions were 0.25 to 1.0 eV too low, and Fe's mean surface energy matched measurement; other magnets' are untested."}, "notes": ["The slab was started in the crystal's magnetic order, and no other was tried at the face.", "The surface stress is rough: in our test on one face of a metal, it went from 0.8 to 1.9 N/m with the mesh and the thickness.", "The moments are sizes, for each element's outermost atoms, however deep those lie. Each is within a sphere whose radius is about 0.4 of its atom's shortest bond, so a change in that bond at the face changes the value by that alone.", "The cut breaks 25.3 Mg–O (2.08 to 2.11 Å) and 5.1 Cu–O (2.10 to 2.11 Å) bonds per nm², for the two new faces together.", "The slab's two sides differ, so its energy and stress are their means, and any pair of numbers is in the order of the terminations.", "The slab is bare and stoichiometric. A learned potential (PET-OMat) chose its cut and starting positions, from which r²SCAN relaxed it, with its middle held. A reconstruction may have been missed, and no other thickness was tried.", "The remaining notes are on the crystal's structure and ground state.", "Without a U, r²SCAN can turn an insulating oxide or halide with moments into a metal.", "r²SCAN can give a metal moments that are too large, or that the real one lacks, and can choose the wrong order."], "caution": "The crystal's structure or ground state is in some doubt; see the notes after the results.", "values": {"mean_surface_energy_J_per_m2": 1.77, "work_function_eV": [4.5, 3.72], "mean_tensile_surface_stress_averaged_over_directions_N_per_m": 1.6, "outer_atoms_move_out_from_slab_middle_A": [{"Cu": 0.01, "O": -0.01, "Mg": -0.08}, {"O": 0.0, "Mg": -0.09}], "moment_within_spheres_of_topmost_atoms_μB": [{"Cu": 0.49}, {"Cu": 0.65}], "their_moment_within_spheres_in_the_crystal_μB": [{"Cu": 0.65}, {"Cu": 0.65}]}, "structure": {"cell": {"a": 4.211, "c": 8.382}, "sites": [["Cu", "1a", 0, 0, 0], ["Mg", "1b", 0, 0, 0.5], ["Mg", "1c", 0.5, 0.5, 0], ["Mg", "1d", 0.5, 0.5, 0.5], ["Mg", "4i", 0, 0.5, 0.248], ["O", "2e", 0, 0.5, 0.5], ["O", "2f", 0, 0.5, 0], ["O", "2g", 0, 0, 0.2507], ["O", "2h", 0.5, 0.5, 0.2492]], "relaxed_in": "r²SCAN", "starting_structure": "a calculated one, made by putting other elements into a structure from the Materials Project or the Crystallography Open Database and relaxing it with the learned potential PET-OMat", "slab": {"atoms": 48, "thickness_A": 11.3, "surface_cell": {"a": 4.21, "b": 9.38, "gamma": 90.0}}}, "ground_state": {"method": "r²SCAN", "program": "dft", "energy_above_hull_meV_per_atom": 22, "magnetic_order": "ferromagnetic", "kind_of_order_is_decided_in_this_method": false}, "notes_on_the_results": {"notes": ["Another cut of this face gives 1.73 J/m², as the mean of its two sides.", "The remaining notes are on the crystal's structure and ground state.", "The magnetic order is undecided, since the lowest states are too close to rank with confidence.", "The Cu ions lie on a symmetry axis and, by a rough count from the net moment, may have their d level partly filled, and no run started from a Jahn–Teller distortion that alternates from ion to ion. So r²SCAN could have missed a gap that needs such a distortion, or an order of the orbitals or charges.", "The ground state's Fermi level lies about 1.2 eV below a gap of about 1.9 eV, with 1 hole between them for every 16 atoms."]}, "run_times": {"this_property": ["The learned potential PET-OMat, first guess at the structure, which DFT may not use (16 atoms): 9 s on 4 vCPUs (AMD EPYC).", "The learned potential PET-OMat, screening and relaxations of candidate slabs, 3 runs (at most 96 atoms): from 27 s (1 face) to 88 s (12 faces) on 16 vCPUs (Intel Xeon), summing to 2.4 min.", "r²SCAN relaxation in a fixed cell, 4 runs (spin-polarised, cell with vacuum): from 33 s (32 atoms, 81 k-points, 4 steps) to 2.6 min (48 atoms, 36 k-points, 5 steps) on 16 vCPUs (AMD EPYC), summing to 6.7 min.", "r²SCAN single point, 7 runs (spin-polarised): from 26 s (16 atoms, 1,352 k-points) to 3.7 min (48 atoms, 78 k-points, cell with vacuum) on 16 vCPUs (AMD EPYC), summing to 11 min.", "Together these used 5.3 vCPU-hours.", "These runs were for 4 cuts of its faces together."]}}